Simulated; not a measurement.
{"step": "SiClN(C(CH3)(NCH(CH3)2))(CH(CH3)2)* → iPr-amd* + SiCl*", "abbreviations": {"iPr-amd": "N,N'-diisopropylacetamidinate, C8H17N2"}, "face": "δ-Ni₂Si(100)", "about": "Part of a network of reactions for the thermal atomic layer deposition of Ni2Si on itself. The slab was cut from the crystal at rev-vdW-DF2's lattice (a = 5.016, b = 3.715, c = 7.040 Å), and is 6.9 Å thick, with its lowest 44% of atoms held and Ni outermost. In rev-vdW-DF2 it had the lowest surface energy, by only 1 to 3%, of 57 endings of 9 low-index faces that aren't polar, each in its smallest cell, at chemical potentials midway between those of the film's equilibria with its two neighbouring solids. In rev-vdW-DF2's tests of this slab with Cl, CO and an adatom, a finer k-mesh than the energies' moved an energy of adsorption by up to 0.007 eV (0.5%), a wider cell (where the site was the same) by 0.009 eV (0.7%), and more held layers by 0.07 eV (5.0%), where the percentages are of those energies' mean size. The film is taken to be this form of the crystal, though it may grow in another, or be amorphous.", "method": "Plane-wave PAW DFT in our DFT code. rev-vdW-DF2 made the structures and vibrations, from starts that learned potentials proposed, and r²SCAN+rVV10, optB88-vdW and RPBE are single points on those structures. optB88-vdW is close kin to rev-vdW-DF2, so their agreement shows little, and RPBE has no dispersion, so it binds large fragments too weakly. A star marks what is adsorbed. Each fragment is alone in its cell on a clean face, where a film that grows is crowded and rough. Energies are electronic, with no zero-point energy unless they say so. The slab is Ni72Si36, with its lowest 48 atoms held, in a cell of 1.57 nm² by 25 Å, with a dipole correction. Its k-mesh is 2×2 shifted for structures and 2×2 shifted for energies, which are extrapolated from a Gaussian smearing of 0.2 eV. Each energy had a search for lower electronic states. rev-vdW-DF2's also tested for a magnet, and the other methods have spin only where it found one. Wavenumbers are with the slab held still, so by the reduced mass the stretch of a bond to one of its atoms is too low, by up to about half where that atom is much the lighter. Reactants and products are each at their lowest found, and apart, from runs that aren't among those timed here. Atoms count as bonded within 1.22 times the sum of their covalent radii plus 0.1 Å, and hollows of different stacking aren't told apart.", "search": "The learned potential PET-MAD began 18 scans and 40 guesses with the bonds half made, and refined the lowest, which it also tried at 24 other places. Another learned potential climbed from 32 copies of the lowest tops. DFT tried 3 of the lowest paths, and a lower one may exist. Moves between sites and conformers are taken to be faster than the step. One calculator jumped between all these structures, which is the likely cause of any warning on its trajectory's energy.", "known_errors": ["Against 15 barriers of small molecules on Ru, Rh, Ir and NiAl, derived from measurements (three are those of functionals that match molecular beams, one of them RPBE), the mean absolute error was 0.41 eV (46% of the mean size) in rev-vdW-DF2, 0.50 (55%) in r²SCAN+rVV10, 0.35 (39%) in optB88-vdW and 0.16 (18%) in RPBE. On average rev-vdW-DF2 put the 7 from the gas 0.56 eV (77%) too low, the 5 splittings on the surface 0.29 eV (31%) too low and the 3 recombinations 0.28 eV (22%) too high. In rev-vdW-DF2, 29 differences between them of over 0.2 eV (0.87 on average) were 58% off, and 86% had the right sign. So rev-vdW-DF2 missed our pass mark (0.2 eV and 25%, with differences under 50% off and 85% right in sign). RPBE met it. Trends between faces are barely tested. No measured case had a halogen, a precursor or a large ligand, or was on Mo or a silicide.", "A random 162 steps were searched again on PET-MAD alone, about three times as hard and from another seed. In rev-vdW-DF2 its top was over 0.1 eV lower (about 14% of a typical barrier) in 24, and that much higher in 11. Only 10 of the lower ones were converged saddles that lead to the products, and those were at most 0.5 eV lower.", "As a test of the program alone, VASP made r²SCAN+rVV10 single points on the same structures for 1099 steps of smaller fragments without spin. Its barriers differed from our DFT code's by a mean 0.004 eV (0.6% of their mean size), and by at most 0.03."], "outcome": "The top is a saddle that was converged on DFT's forces, with a negative curvature along its mode. DFT relaxations from its two sides gave the structures before and after it. Those could stop at 0.05 eV/Å, so either may be a shelf and no true minimum.", "top_above_the_reactants_eV": {"rev-vdW-DF2": 0.68, "r²SCAN+rVV10": 0.85, "optB88-vdW": 0.64, "RPBE": 0.82, "range": "0.21 eV, 28% of their mean size (0.21 eV without RPBE)"}, "reaction_energy_eV": {"rev-vdW-DF2": 0.19, "r²SCAN+rVV10": 0.39, "optB88-vdW": 0.13, "RPBE": -0.03, "range": "0.42 eV, 227% of their mean size (0.26 eV without RPBE)", "signs": "too near zero to tell"}, "rates": {"about": "By transition-state theory, at kT/h over the highest in free energy of the top and the two sides, with no tunnelling, diffusion or count of equivalent paths. Where two fragments meet, a constant is per site, and is to be multiplied by both coverages. The adsorbate's atoms vibrate harmonically on a rigid slab, with imaginary modes and those under 50 cm⁻¹ raised to that, which understates the entropy of what is loosely bound.", "°C": [200, 300, 400], "forward": {"rev-vdW-DF2_zero_point_change_to_the_top_eV": -0.03, "rev-vdW-DF2_prefactor_over_the_top_at_300_°C_per_s": "2.8e+12", "log10_rate_constant_per_s": {"rev-vdW-DF2": [5.5, 6.7, 7.6], "r²SCAN+rVV10": [3.7, 5.2, 6.3], "optB88-vdW": [5.9, 7.1, 7.9], "RPBE": [4.0, 5.5, 6.5], "range": [2.2, 1.9, 1.6], "range_without_RPBE": [2.2, 1.9, 1.6]}}, "backward": {"rev-vdW-DF2_zero_point_change_to_the_top_eV": 0.0, "rev-vdW-DF2_prefactor_over_the_top_at_300_°C_per_s": "8.0e+11", "log10_rate_constant_per_s": {"rev-vdW-DF2": [6.7, 7.6, 8.2], "r²SCAN+rVV10": [7.0, 7.8, 8.5], "optB88-vdW": [6.4, 7.4, 8.1], "RPBE": [2.8, 4.4, 5.5], "range": [4.2, 3.4, 3.0], "range_without_RPBE": [0.6, 0.4, 0.4]}}}, "in_rev-vdW-DF2": {"apart": {"SiClN(C(CH3)(NCH(CH3)2))(CH(CH3)2)*": "N to 1 Ni; H to 1 Ni; Si to 3 Ni and 1 Si", "iPr-amd*": "N to 1 Ni; N to 1 Ni and 1 Si", "SiCl*": "Si to 4 Ni and 1 Si"}, "along_the_path": {"before": {"eV_against_the_top_on_the_structures_mesh": -0.17, "parting_N17–Si18_Å": 1.9, "bonded": "N to 1 Ni (×2); Si to 3 Ni and 1 Si"}, "top": {"eV_against_the_top_on_the_structures_mesh": 0.0, "parting_N17–Si18_Å": 2.37, "bonded": "N to 1 Ni (×2); Si to 3 Ni and 1 Si"}, "after": {"eV_against_the_top_on_the_structures_mesh": -0.16, "parting_N17–Si18_Å": 3.01, "bonded": "N to 1 Ni (×2); Si to 3 Ni and 1 Si; H to 1 Ni"}}, "at_the_top": {"bonds_to_the_slab_Å": {"N6–Ni(s)": [1.97], "N17–Ni(s)": [1.95], "Si18–Ni(s)": [2.19, 2.22, 2.54], "Si18–Si(s)": [2.82]}, "own_bonds_Å": {"C1–C5": 1.51, "C5–N6": 1.32, "N6–C7": 1.49, "C7–C9": 1.53, "C7–C13": 1.53, "C5–N17": 1.38, "N17–Si18": 2.37, "Si18–Cl19": 2.11, "N17–C20": 1.5, "C20–C22": 1.54, "C20–C26": 1.52}, "bader_charge_e": 0.02, "bader_charges_e": {"C1": 0.02, "C5": 0.97, "N6": -1.09, "C7": 0.32, "C9": 0.02, "C13": 0.01, "N17": -1.08, "Si18": 1.16, "Cl19": -0.73, "C20": 0.33, "C22": 0.02, "C26": 0.01}, "work_function_eV": {"clean": 4.96, "with_it": 4.21}, "d_band_centre_of_the_bonded_atoms_when_clean_eV": -1.56, "largest_move_of_a_slab_atom_Å": 0.56, "wavenumbers_cm-1": "85i 44 55 71 90 100 105 124 143 160 164 170 173 184 194 200 219 244 259 293 303 315 358 385 409 434 480 483 490 508 573 680 776 814 858 893 895 902 929 930 983 1008 1010 1085 1093 1115 1120 1150 1156 1267 1285 1302 1319 1324 1339 1348 1351 1356 1369 1386 1416 1419 1424 1429 1432 1445 1447 1449 1459 1505 2748 2929 2931 2933 2938 2946 2957 2974 2993 2995 3005 3009 3010 3018 3024 3057 3137", "structure_Å": "C1 0.00 0.00 4.06; H2 0.07 -1.02 4.47; H3 0.88 0.56 4.37; H4 -0.87 0.49 4.53; C5 -0.16 -0.04 2.56; N6 0.62 0.65 1.74; C7 1.92 1.23 2.19; H8 2.41 1.49 1.23; C9 1.75 2.56 2.93; H10 2.73 3.07 2.98; H11 1.05 3.22 2.39; H12 1.38 2.44 3.96; C13 2.89 0.25 2.84; H14 2.68 0.02 3.90; H15 3.90 0.68 2.79; H16 2.90 -0.70 2.28; N17 -1.15 -0.85 2.06; Si18 0.04 -2.69 1.16; Cl19 -0.52 -3.97 2.73; C20 -2.37 -1.01 2.92; H21 -2.03 -1.27 3.94; C22 -3.12 0.33 2.97; H23 -3.55 0.55 1.96; H24 -2.48 1.19 3.22; H25 -3.95 0.29 3.69; C26 -3.34 -2.09 2.48; H27 -4.13 -2.17 3.25; H28 -2.88 -3.08 2.38; H29 -3.84 -1.83 1.54; Ni(s) 0.16 0.95 -0.14; Ni(s) -1.27 -1.21 0.14; Ni(s) -0.21 -2.94 -1.35; Si(s) 1.05 -1.01 -0.87; Ni(s) 1.87 -3.06 0.02"}}, "notes": ["Whatever has over nine atoms other than H is in a wider cell than the rest. Each energy is taken against its own cell's clean slab."], "run_times": ["a search for a fragment's poses with the learned potential PET-MAD (137 atoms): 1,331 s on 16 vCPUs (AMD EPYC).", "a search for a step's saddles with the learned potential PET-MAD (137 atoms): 4,162 s on 16 vCPUs (Intel Xeon).", "rev-vdW-DF2 search for a saddle and its ends in our DFT code, with the learned potential PET-MAD choosing the steps (137 atoms): 1,619 s on 16 vCPUs (Intel Xeon).", "rev-vdW-DF2 relaxation of a slab in our DFT code (108 atoms): 70 s on 16 vCPUs (AMD EPYC).", "rev-vdW-DF2 single point on a slab in our DFT code, with a search for lower electronic states, 3 runs (108 to 137 atoms): 65 to 1,237 s each on 16 vCPUs (AMD EPYC, Intel Xeon).", "r²SCAN+rVV10 single point on a slab in our DFT code, with a search for lower electronic states, 2 runs (108 to 137 atoms): 272 to 332 s each on 16 vCPUs (AMD EPYC, Intel Xeon).", "optB88-vdW single point on a slab in our DFT code, with a search for lower electronic states, 2 runs (108 to 137 atoms): 63 to 76 s each on 16 vCPUs (AMD EPYC).", "RPBE single point on a slab in our DFT code, with a search for lower electronic states, 2 runs (108 to 137 atoms): 70 to 107 s each on 16 vCPUs (AMD EPYC, Intel Xeon).", "searches for saddles and their ends with a learned potential, and not DFT (137 atoms): 35 s on one shared H100.", "rev-vdW-DF2 force constants of an adsorbate by finite differences in our DFT code, 5 runs (137 atoms): 1,123 to 2,028 s each on 16 vCPUs (AMD EPYC, Intel Xeon)."]}